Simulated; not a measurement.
{"formula": "CaTiTeO6", "space_group": "P312", "property": "effective masses", "method": {"name": "r²SCAN without spin–orbit coupling or phonons, as the bare bands' conductivity masses, averaged over each edge's carriers at 300 K", "program": "The DFT code and BoltzTraP2 26.3.1", "known_error": "We have no test on bands as narrow as its holes', whose masses depend strongly on the functional, and whose real carriers often hop as small polarons, while in our tests the electrons' masses of 12 semiconductors were 8% off HSE06's."}, "notes": ["A carrier's mass is the harmonic mean over directions.", "The distance to the next band is the least at one k-point, among the states within 0.1 eV of the edge.", "The remaining notes are on the crystal's structure and ground state.", "In a wide-gap oxide of Ti, V, Nb, Ta, Mo or W, the gap in r²SCAN is typically 0 to 15% below the measured edge of absorption, by our tests."], "structure": {"cell": {"a": 5.16, "c": 5.007}, "sites": [["Ca", "1a", 0, 0, 0], ["Ti", "1d", "1/3", "2/3", 0.5], ["Te", "1f", "2/3", "1/3", 0.5], ["O", "6l", 0.3758, 0.0061, 0.7131]], "relaxed_in": "r²SCAN", "starting_structure": "a calculated one, made by putting other elements into a structure from the Materials Project or the Crystallography Open Database and relaxing it with the learned potential PET-OMat"}, "values": {"electron_mass_mₑ": 0.97, "electron_masses_by_direction_mₑ": {"in the ab plane": 0.72, "along c": 3.0}, "electron_density_of_states_mass_mₑ": 1.1, "effective_density_of_conduction_states_at_300_K_per_cm3": 2.8e+19, "conduction_bottom_at": "Γ", "distance_to_the_next_conduction_band_eV": 1.01, "hole_mass_mₑ": 6.5, "hole_masses_by_direction_mₑ": {"in the ab plane": 8.5, "along c": 4.5}, "hole_density_of_states_mass_mₑ": 13, "effective_density_of_valence_states_at_300_K_per_cm3": 1.1e+21, "valence_top_at": "M", "distance_to_the_next_valence_band_eV": 0.18}, "ground_state": {"method": "r²SCAN", "program": "dft", "energy_above_hull_meV_per_atom": 0, "magnetic_order": "none"}, "run_times": {"this_property": ["r²SCAN single point with band energies, 2 runs (9 atoms, 96 k-points): 12 s (bands at 57 k-points) and 15 s (bands at 65 k-points) on 4 vCPUs (AMD EPYC).", "r²SCAN single point with band energies, 3 runs (9 atoms, 96 k-points): from 8 s to 15 s (both of those: bands at 320 k-points) on 16 vCPUs (AMD EPYC), summing to 37 s.", "BoltzTraP2, band interpolation and Boltzmann transport (9 atoms, 5 bands, 363 irreducible k-points): 8 s on 4 vCPUs (Intel Xeon).", "Together these used 12 vCPU-minutes."]}}